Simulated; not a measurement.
{"material": "amorphous La₁O₁.₀₉N₀.₂₇ on GaN", "family": "amorphous insulators on GaN and silicon carbide", "design": {"channel": "GaN", "host": "La", "guest": null, "share": 0.3, "nitrogen": 0.2}, "what": "one periodic stack of amorphous La₁O₁.₀₉N₀.₂₇ and GaN(0001), with two interfaces", "formula": "Ga120La41H18N133O51", "method": "Quenched from the melt with the learned potential PET-MAD, and partly relaxed in r²SCAN with the channel's inner planes held. The barriers use this stack's line-up, HSE06 edges for the channel, and dielectric-dependent PBE0 edges for the vibrating glass. The channel is two mirrored halves, whose backs are capped with hydrogen and face each other across a gap.", "check_against_measurements": {"summary": "Barriers for holes were compared with 18 photoemission values from three groups, mostly of simple oxides on GaN. A change of insulator within one group's values was 0.63 eV off, against 1.03 eV for predicting no change, but among the metal oxides alone it was hardly better than predicting no change. Barriers for electrons failed the same check (1.6 eV off, no better than no change), and oxynitrides, the interface's own dipole and the other properties are unchecked.", "properties": {"barrier for holes": {"bar": "missed, with an error in a change of 0.63 eV, where 0.5 was allowed and predicting no change gives 1.03", "least_change_taken_as_resolved": "0.65 eV"}}, "failed": {"barrier for electrons": "an error in a change of 1.63 eV, against a bar of 0.50 and 1.60 for predicting no change"}}, "known_limit": "Against 12 measured cases on GaN and SiC, ten of this method's conduction edges were within about 0.8 eV, as often high as low. MgO's was about 3 eV too low, and that of an oxide of Al and Ti 1.5 eV too high. So a change in the barrier for electrons between insulators was no better than predicting none.", "caveats": ["By our own rule, a cell is partly crystallised if its cations' strongest Bragg peak is over half a perfect crystal's. Glassy ones have 0.15 to 0.4 of it, and some lie between.", "The hybrid's gaps of these glasses can miss those of real films by about 2 eV either way. Silica's is 9.9 eV against a measured 8.9 (Afanas'ev and Stesmans, 2000), and MgO's barriers on GaN are 2.3 eV for holes and 0.1 for electrons, against a measured 1.2 and 2.8 (Supardan and colleagues, 2019)."], "against_photoemission": "This very pair wasn't compared. In the check's La₂O₃ on GaN, the barrier for holes is 0.97 eV below one group's measured value. Nitrogen moves the valence edge, and this design may miss by another amount.", "quench_ps": 13.8, "partly_crystallised": false, "strongest_bragg_peak_of_the_cations": 0.338, "barriers_ev": {"electrons": 0.55, "holes": -0.496}, "r2scan_gap_at_one_k_point_ev": 1.459, "largest_force_left_ev_angstrom": 0.288, "structure_from_learned_potential": {"lattice_angstrom": [[9.567, 5.524, 0.0], [-9.567, 5.524, 0.0], [0.0, 0.0, 49.3]], "sites_fractional": [["Ga", 0.9945, 0.4983, 0.5596], ["Ga", 0.1889, 0.8403, 0.5682], ["Ga", 0.0054, 0.003, 0.5749], ["Ga", 0.1622, 0.3462, 0.57], ["Ga", 0.3347, 0.6872, 0.5662], ["Ga", 0.3384, 0.1718, 0.5662], ["Ga", 0.4944, 0.5004, 0.5706], ["Ga", 0.6665, 0.8289, 0.5679], ["Ga", 0.4831, 0.9825, 0.5664], ["Ga", 0.663, 0.3308, 0.5752], ["Ga", 0.8407, 0.6689, 0.5719], ["Ga", 0.8237, 0.1576, 0.571], ["N", 0.1606, 0.664, 0.5536], ["N", 0.3339, 0.0072, 0.5522], ["N", 0.1665, 0.1759, 0.5583], ["N", 0.3316, 0.5113, 0.5571], ["N", 0.5079, 0.8339, 0.5527], ["N", 0.5061, 0.3411, 0.5565], ["N", 0.6704, 0.663, 0.5575], ["N", 0.8374, 0.9985, 0.5578], ["N", 0.6572, 0.1601, 0.5586], ["N", 0.8266, 0.4968, 0.5569], ["N", 0.0109, 0.8371, 0.5591], ["N", 0.9892, 0.3272, 0.5558], ["Ga", 0.1676, 0.6682, 0.5141], ["Ga", 0.3335, 0.0011, 0.5142], ["Ga", 0.1656, 0.1667, 0.5175], ["Ga", 0.3338, 0.5011, 0.5168], ["Ga", 0.502, 0.8339, 0.5144], ["Ga", 0.502, 0.335, 0.517], ["Ga", 0.6669, 0.6656, 0.5172], ["Ga", 0.8346, 0.9998, 0.5175], ["Ga", 0.6654, 0.1667, 0.5177], ["Ga", 0.8284, 0.4994, 0.5162], ["Ga", 0.0015, 0.8347, 0.518], ["Ga", 0.9988, 0.3297, 0.5154], ["N", 0.0, 0.5, 0.5035], ["N", 0.1667, 0.8333, 0.5035], ["N", 0.0, 0.0, 0.5035], ["N", 0.1667, 0.3333, 0.5035], ["N", 0.3333, 0.6667, 0.5035], ["N", 0.3333, 0.1667, 0.5035], ["N", 0.5, 0.5, 0.5035], ["N", 0.6667, 0.8333, 0.5035], ["N", 0.5, 0.0, 0.5035], ["N", 0.6667, 0.3333, 0.5035], ["N", 0.8333, 0.6667, 0.5035], ["N", 0.8333, 0.1667, 0.5035], ["Ga", 0.0, 0.5, 0.4638], ["Ga", 0.1667, 0.8333, 0.4638], ["Ga", 0.0, 0.0, 0.4638], ["Ga", 0.1667, 0.3333, 0.4638], ["Ga", 0.3333, 0.6667, 0.4638], ["Ga", 0.3333, 0.1667, 0.4638], ["Ga", 0.5, 0.5, 0.4638], ["Ga", 0.6667, 0.8333, 0.4638], ["Ga", 0.5, 0.0, 0.4638], ["Ga", 0.6667, 0.3333, 0.4638], ["Ga", 0.8333, 0.6667, 0.4638], ["Ga", 0.8333, 0.1667, 0.4638], ["N", 0.1667, 0.6667, 0.4508], ["N", 0.3333, 1.0, 0.4508], ["N", 0.1667, 0.1667, 0.4508], ["N", 0.3333, 0.5, 0.4508], ["N", 0.5, 0.8333, 0.4508], ["N", 0.5, 0.3333, 0.4508], ["N", 0.6667, 0.6667, 0.4508], ["N", 0.8333, 1.0, 0.4508], ["N", 0.6667, 0.1667, 0.4508], ["N", 0.8333, 0.5, 0.4508], ["N", 0.0, 0.8333, 0.4508], ["N", 1.0, 0.3333, 0.4508], ["Ga", 0.1667, 0.6667, 0.4111], ["Ga", 0.3333, 1.0, 0.4111], ["Ga", 0.1667, 0.1667, 0.4111], ["Ga", 0.3333, 0.5, 0.4111], ["Ga", 0.5, 0.8333, 0.4111], ["Ga", 0.5, 0.3333, 0.4111], ["Ga", 0.6667, 0.6667, 0.4111], ["Ga", 0.8333, 1.0, 0.4111], ["Ga", 0.6667, 0.1667, 0.4111], ["Ga", 0.8333, 0.5, 0.4111], ["Ga", 0.0, 0.8333, 0.4111], ["Ga", 1.0, 0.3333, 0.4111], ["N", 0.0, 0.5, 0.3981], ["N", 0.1667, 0.8333, 0.3981], ["N", 0.0, 0.0, 0.3981], ["N", 0.1667, 0.3333, 0.3981], ["N", 0.3333, 0.6667, 0.3981], ["N", 0.3333, 0.1667, 0.3981], ["N", 0.5, 0.5, 0.3981], ["N", 0.6667, 0.8333, 0.3981], ["N", 0.5, 0.0, 0.3981], ["N", 0.6667, 0.3333, 0.3981], ["N", 0.8333, 0.6667, 0.3981], ["N", 0.8333, 0.1667, 0.3981], ["Ga", 0.0, 0.5, 0.3584], ["Ga", 0.1667, 0.8333, 0.3584], ["Ga", 0.0, 0.0, 0.3584], ["Ga", 0.1667, 0.3333, 0.3584], ["Ga", 0.3333, 0.6667, 0.3584], ["Ga", 0.3333, 0.1667, 0.3584], ["Ga", 0.5, 0.5, 0.3584], ["Ga", 0.6667, 0.8333, 0.3584], ["Ga", 0.5, 0.0, 0.3584], ["Ga", 0.6667, 0.3333, 0.3584], ["Ga", 0.8333, 0.6667, 0.3584], ["Ga", 0.8333, 0.1667, 0.3584], ["N", 0.1667, 0.6667, 0.3454], ["N", 0.3333, 1.0, 0.3454], ["N", 0.1667, 0.1667, 0.3454], ["N", 0.3333, 0.5, 0.3454], ["N", 0.5, 0.8333, 0.3454], ["N", 0.5, 0.3333, 0.3454], ["N", 0.6667, 0.6667, 0.3454], ["N", 0.8333, 1.0, 0.3454], ["N", 0.6667, 0.1667, 0.3454], ["N", 0.8333, 0.5, 0.3454], ["N", 0.0, 0.8333, 0.3454], ["N", 1.0, 0.3333, 0.3454], ["H", 0.3333, 1.0, 0.3247], ["H", 0.1667, 0.1667, 0.3247], ["H", 0.3333, 0.5, 0.3247], ["H", 0.5, 0.8333, 0.3247], ["H", 0.6667, 0.6667, 0.3247], ["H", 0.6667, 0.1667, 0.3247], ["H", 0.8333, 0.5, 0.3247], ["H", 0.0, 0.8333, 0.3247], ["H", 1.0, 0.3333, 0.3247], ["Ga", 0.009, 0.5033, 0.9999], ["Ga", 0.1685, 0.8324, 0.0096], ["Ga", 0.0074, 0.9928, 0.9993], ["Ga", 0.1648, 0.3282, 0.9966], ["Ga", 0.3442, 0.677, 0.999], ["Ga", 0.3353, 0.1649, 0.0062], ["Ga", 0.4982, 0.4975, 0.9972], ["Ga", 0.6784, 0.8404, 0.9992], ["Ga", 0.4977, 0.0121, 0.9963], ["Ga", 0.6761, 0.3408, 0.9985], ["Ga", 0.8311, 0.6577, 0.0078], ["Ga", 0.8318, 0.1666, 0.9973], ["N", 0.1746, 0.6685, 0.014], ["N", 0.3331, 0.9991, 0.0156], ["N", 0.1678, 0.1648, 0.0129], ["N", 0.3327, 0.5005, 0.0108], ["N", 0.511, 0.845, 0.0115], ["N", 0.5018, 0.3344, 0.0127], ["N", 0.6656, 0.6644, 0.0121], ["N", 0.845, 0.0053, 0.0121], ["N", 0.6683, 0.1703, 0.012], ["N", 0.8427, 0.4991, 0.015], ["N", 0.9979, 0.8267, 0.0151], ["N", 0.0015, 0.3321, 0.0114], ["Ga", 0.1675, 0.6636, 0.054], ["Ga", 0.3365, 0.0013, 0.0552], ["Ga", 0.1655, 0.1674, 0.0531], ["Ga", 0.3325, 0.4994, 0.0514], ["Ga", 0.5016, 0.8358, 0.0516], ["Ga", 0.5023, 0.3355, 0.053], ["Ga", 0.6639, 0.6666, 0.0531], ["Ga", 0.8345, 0.0018, 0.052], ["Ga", 0.6673, 0.1668, 0.0516], ["Ga", 0.8343, 0.4974, 0.0542], ["Ga", 0.9991, 0.8343, 0.0552], ["Ga", 0.9997, 0.3318, 0.0516], ["N", 0.0, 0.5, 0.0657], ["N", 0.1667, 0.8333, 0.0657], ["N", 0.0, 0.0, 0.0657], ["N", 0.1667, 0.3333, 0.0657], ["N", 0.3333, 0.6667, 0.0657], ["N", 0.3333, 0.1667, 0.0657], ["N", 0.5, 0.5, 0.0657], ["N", 0.6667, 0.8333, 0.0657], ["N", 0.5, 0.0, 0.0657], ["N", 0.6667, 0.3333, 0.0657], ["N", 0.8333, 0.6667, 0.0657], ["N", 0.8333, 0.1667, 0.0657], ["Ga", 0.0, 0.5, 0.1054], ["Ga", 0.1667, 0.8333, 0.1054], ["Ga", 0.0, 0.0, 0.1054], ["Ga", 0.1667, 0.3333, 0.1054], ["Ga", 0.3333, 0.6667, 0.1054], ["Ga", 0.3333, 0.1667, 0.1054], ["Ga", 0.5, 0.5, 0.1054], ["Ga", 0.6667, 0.8333, 0.1054], ["Ga", 0.5, 0.0, 0.1054], ["Ga", 0.6667, 0.3333, 0.1054], ["Ga", 0.8333, 0.6667, 0.1054], ["Ga", 0.8333, 0.1667, 0.1054], ["N", 0.1667, 0.6667, 0.1183], ["N", 0.3333, 1.0, 0.1183], ["N", 0.1667, 0.1667, 0.1183], ["N", 0.3333, 0.5, 0.1183], ["N", 0.5, 0.8333, 0.1183], ["N", 0.5, 0.3333, 0.1183], ["N", 0.6667, 0.6667, 0.1183], ["N", 0.8333, 1.0, 0.1183], ["N", 0.6667, 0.1667, 0.1183], ["N", 0.8333, 0.5, 0.1183], ["N", 0.0, 0.8333, 0.1183], ["N", 1.0, 0.3333, 0.1183], ["Ga", 0.1667, 0.6667, 0.158], ["Ga", 0.3333, 1.0, 0.158], ["Ga", 0.1667, 0.1667, 0.158], ["Ga", 0.3333, 0.5, 0.158], ["Ga", 0.5, 0.8333, 0.158], ["Ga", 0.5, 0.3333, 0.158], ["Ga", 0.6667, 0.6667, 0.158], ["Ga", 0.8333, 1.0, 0.158], ["Ga", 0.6667, 0.1667, 0.158], ["Ga", 0.8333, 0.5, 0.158], ["Ga", 0.0, 0.8333, 0.158], ["Ga", 1.0, 0.3333, 0.158], ["N", 0.0, 0.5, 0.171], ["N", 0.1667, 0.8333, 0.171], ["N", 0.0, 0.0, 0.171], ["N", 0.1667, 0.3333, 0.171], ["N", 0.3333, 0.6667, 0.171], ["N", 0.3333, 0.1667, 0.171], ["N", 0.5, 0.5, 0.171], ["N", 0.6667, 0.8333, 0.171], ["N", 0.5, 0.0, 0.171], ["N", 0.6667, 0.3333, 0.171], ["N", 0.8333, 0.6667, 0.171], ["N", 0.8333, 0.1667, 0.171], ["Ga", 0.0, 0.5, 0.2107], ["Ga", 0.1667, 0.8333, 0.2107], ["Ga", 0.0, 0.0, 0.2107], ["Ga", 0.1667, 0.3333, 0.2107], ["Ga", 0.3333, 0.6667, 0.2107], ["Ga", 0.3333, 0.1667, 0.2107], ["Ga", 0.5, 0.5, 0.2107], ["Ga", 0.6667, 0.8333, 0.2107], ["Ga", 0.5, 0.0, 0.2107], ["Ga", 0.6667, 0.3333, 0.2107], ["Ga", 0.8333, 0.6667, 0.2107], ["Ga", 0.8333, 0.1667, 0.2107], ["N", 0.1667, 0.6667, 0.2237], ["N", 0.3333, 1.0, 0.2237], ["N", 0.1667, 0.1667, 0.2237], ["N", 0.3333, 0.5, 0.2237], ["N", 0.5, 0.8333, 0.2237], ["N", 0.5, 0.3333, 0.2237], ["N", 0.6667, 0.6667, 0.2237], ["N", 0.8333, 1.0, 0.2237], ["N", 0.6667, 0.1667, 0.2237], ["N", 0.8333, 0.5, 0.2237], ["N", 0.0, 0.8333, 0.2237], ["N", 1.0, 0.3333, 0.2237], ["H", 0.3333, 1.0, 0.2444], ["H", 0.1667, 0.1667, 0.2444], ["H", 0.3333, 0.5, 0.2444], ["H", 0.5, 0.8333, 0.2444], ["H", 0.6667, 0.6667, 0.2444], ["H", 0.6667, 0.1667, 0.2444], ["H", 0.8333, 0.5, 0.2444], ["H", 0.0, 0.8333, 0.2444], ["H", 1.0, 0.3333, 0.2444], ["O", 0.3603, 0.1263, 0.7745], ["La", 0.7922, 0.4799, 0.8721], ["La", 0.8205, 0.8436, 0.8077], ["O", 0.9948, 0.7515, 0.6734], ["N", 0.7704, 0.4916, 0.7877], ["O", 0.2486, 0.6802, 0.9096], ["La", 0.1052, 0.6208, 0.6883], ["O", 0.7486, 0.9552, 0.8364], ["La", 0.4846, 0.2671, 0.9438], ["O", 0.6361, 0.0042, 0.8945], ["O", 0.4211, 0.4528, 0.738], ["N", 0.9273, 0.3709, 0.6717], ["N", 0.4867, 0.0648, 0.7037], ["La", 0.7911, 0.9653, 0.6324], ["O", 0.2711, 0.4016, 0.7906], ["O", 0.5464, 0.9238, 0.6483], ["O", 0.7273, 0.268, 0.849], ["La", 0.3215, 0.1342, 0.6892], ["N", 0.126, 0.0775, 0.7185], ["O", 0.0897, 0.3035, 0.8479], ["O", 0.3519, 0.7117, 0.9625], ["O", 0.4101, 0.6685, 0.8437], ["O", 0.8177, 0.1575, 0.9593], ["La", 0.0057, 0.8263, 0.8762], ["La", 0.5607, 0.9119, 0.9401], ["N", 0.0106, 0.0044, 0.6138], ["O", 0.3436, 0.6647, 0.7059], ["N", 0.6085, 0.3092, 0.9041], ["O", 0.1624, 0.6432, 0.6433], ["O", 0.7988, 0.2193, 0.7831], ["La", 0.9425, 0.3961, 0.6264], ["O", 0.8252, 0.8426, 0.9027], ["La", 0.8509, 0.3791, 0.935], ["La", 0.3181, 0.5206, 0.9349], ["La", 0.5069, 0.1093, 0.8758], ["O", 0.4907, 0.492, 0.9598], ["O", 0.7993, 0.9771, 0.7004], ["La", 0.08, 0.8246, 0.6315], ["O", 0.6306, 0.8081, 0.6049], ["La", 0.273, 0.0224, 0.8182], ["La", 0.6359, 0.261, 0.8066], ["O", 0.9403, 0.3754, 0.891], ["O", 0.4263, 0.2736, 0.8356], ["O", 0.1196, 0.3838, 0.7334], ["La", 0.8618, 0.1627, 0.8696], ["La", 0.696, 0.2984, 0.6944], ["La", 0.2202, 0.227, 0.6251], ["La", 0.3359, 0.9305, 0.7484], ["O", 0.4613, 0.4866, 0.608], ["La", 0.6609, 0.5689, 0.7565], ["O", 0.2471, 0.0148, 0.8731], ["O", 0.8149, 0.8097, 0.7549], ["O", 0.1406, 0.3735, 0.6068], ["La", 0.8975, 0.4195, 0.7526], ["O", 0.7668, 0.4848, 0.7243], ["N", 0.4571, 0.0413, 0.9603], ["N", 0.021, 0.6294, 0.8525], ["O", 0.5428, 0.6988, 0.9184], ["La", 0.1439, 0.7458, 0.9397], ["O", 0.0839, 0.5068, 0.7834], ["O", 0.3574, 0.1555, 0.6025], ["O", 0.1536, 0.2957, 0.9597], ["O", 0.117, 0.7583, 0.7286], ["O", 0.4838, 0.0325, 0.8297], ["La", 0.7303, 0.6721, 0.9365], ["O", 0.0378, 0.9545, 0.9642], ["La", 0.7765, 0.028, 0.7519], ["O", 0.7176, 0.8522, 0.9624], ["O", 0.5332, 0.8962, 0.7579], ["La", 0.6231, 0.7825, 0.8754], ["La", 0.9612, 0.0732, 0.9389], ["O", 0.5414, 0.6573, 0.6609], ["La", 0.2937, 0.5663, 0.7567], ["N", 0.9332, 0.6509, 0.9144], ["La", 0.9599, 0.8434, 0.7155], ["La", 0.0301, 0.2931, 0.8034], ["La", 0.4779, 0.8423, 0.809], ["La", 0.4066, 0.6939, 0.6285], ["O", 0.0286, 0.1248, 0.8946], ["N", 0.271, 0.8296, 0.7935], ["O", 0.8601, 0.66, 0.6094], ["La", 0.0273, 0.6632, 0.8067], ["O", 0.5742, 0.6734, 0.7929], ["O", 0.5267, 0.3573, 0.6727], ["O", 0.9898, 0.0953, 0.7807], ["O", 0.813, 0.2194, 0.7253], ["La", 0.003, 0.2226, 0.6981], ["La", 0.2353, 0.2354, 0.8719], ["La", 0.2246, 0.217, 0.7573], ["O", 0.2182, 0.2953, 0.6711], ["O", 0.6978, 0.6483, 0.8491], ["La", 0.6455, 0.5142, 0.6336], ["O", 0.0354, 0.538, 0.9634], ["N", 0.3409, 0.8427, 0.5944], ["La", 0.4926, 0.0933, 0.627], ["N", 0.6956, 0.4042, 0.963], ["O", 0.0244, 0.874, 0.8254], ["O", 0.8216, 0.1558, 0.6091], ["La", 0.4062, 0.4901, 0.6914], ["La", 0.5489, 0.892, 0.6946], ["La", 0.1709, 0.5501, 0.8706], ["O", 0.3088, 0.4402, 0.8911], ["O", 0.2749, 0.0283, 0.6495], ["N", 0.6787, 0.332, 0.614], ["La", 0.4703, 0.5062, 0.8251]]}, "structure_after_r2scan": {"lattice_angstrom": [[9.567, 5.524, 0.0], [-9.567, 5.524, 0.0], [0.0, 0.0, 49.3]], "sites_fractional": [["Ga", 0.9927, 0.4963, 0.5598], ["Ga", 0.1863, 0.838, 0.568], ["Ga", 0.0026, 0.002, 0.5752], ["Ga", 0.1613, 0.3463, 0.57], ["Ga", 0.332, 0.6847, 0.5662], ["Ga", 0.3368, 0.1698, 0.5665], ["Ga", 0.493, 0.4986, 0.5704], ["Ga", 0.6642, 0.8277, 0.5692], ["Ga", 0.4799, 0.9808, 0.5678], ["Ga", 0.6615, 0.331, 0.5744], ["Ga", 0.8394, 0.6678, 0.5718], ["Ga", 0.8223, 0.1574, 0.5712], ["N", 0.1582, 0.6618, 0.5532], ["N", 0.3328, 0.0059, 0.5524], ["N", 0.1657, 0.1756, 0.5583], ["N", 0.3309, 0.5104, 0.5568], ["N", 0.5066, 0.8335, 0.5532], ["N", 0.5032, 0.339, 0.5562], ["N", 0.669, 0.6628, 0.5576], ["N", 0.8344, 0.9972, 0.5579], ["N", 0.6552, 0.1586, 0.5586], ["N", 0.8261, 0.497, 0.5564], ["N", 0.0092, 0.8365, 0.5589], ["N", 0.9879, 0.3258, 0.5555], ["Ga", 0.1672, 0.6678, 0.5142], ["Ga", 0.3337, 0.0011, 0.5146], ["Ga", 0.1654, 0.1667, 0.5179], ["Ga", 0.3337, 0.5012, 0.517], ["Ga", 0.5023, 0.8344, 0.515], ["Ga", 0.5014, 0.3345, 0.5171], ["Ga", 0.6668, 0.6659, 0.5176], ["Ga", 0.834, 0.9995, 0.5179], ["Ga", 0.6647, 0.1659, 0.5181], ["Ga", 0.8285, 0.4996, 0.5163], ["Ga", 0.0015, 0.8348, 0.5182], ["Ga", 0.9985, 0.3295, 0.5156], ["N", 0.0, 0.5, 0.5035], ["N", 0.1667, 0.8333, 0.5035], ["N", 0.0, 0.0, 0.5035], ["N", 0.1667, 0.3333, 0.5035], ["N", 0.3333, 0.6667, 0.5035], ["N", 0.3333, 0.1667, 0.5035], ["N", 0.5, 0.5, 0.5035], ["N", 0.6667, 0.8333, 0.5035], ["N", 0.5, 0.0, 0.5035], ["N", 0.6667, 0.3333, 0.5035], ["N", 0.8333, 0.6667, 0.5035], ["N", 0.8333, 0.1667, 0.5035], ["Ga", 0.0, 0.5, 0.4638], ["Ga", 0.1667, 0.8333, 0.4638], ["Ga", 0.0, 0.0, 0.4638], ["Ga", 0.1667, 0.3333, 0.4638], ["Ga", 0.3333, 0.6667, 0.4638], ["Ga", 0.3333, 0.1667, 0.4638], ["Ga", 0.5, 0.5, 0.4638], ["Ga", 0.6667, 0.8333, 0.4638], ["Ga", 0.5, 0.0, 0.4638], ["Ga", 0.6667, 0.3333, 0.4638], ["Ga", 0.8333, 0.6667, 0.4638], ["Ga", 0.8333, 0.1667, 0.4638], ["N", 0.1667, 0.6667, 0.4508], ["N", 0.3333, 1.0, 0.4508], ["N", 0.1667, 0.1667, 0.4508], ["N", 0.3333, 0.5, 0.4508], ["N", 0.5, 0.8333, 0.4508], ["N", 0.5, 0.3333, 0.4508], ["N", 0.6667, 0.6667, 0.4508], ["N", 0.8333, 1.0, 0.4508], ["N", 0.6667, 0.1667, 0.4508], ["N", 0.8333, 0.5, 0.4508], ["N", 0.0, 0.8333, 0.4508], ["N", 1.0, 0.3333, 0.4508], ["Ga", 0.1667, 0.6667, 0.4111], ["Ga", 0.3333, 1.0, 0.4111], ["Ga", 0.1667, 0.1667, 0.4111], ["Ga", 0.3333, 0.5, 0.4111], ["Ga", 0.5, 0.8333, 0.4111], ["Ga", 0.5, 0.3333, 0.4111], ["Ga", 0.6667, 0.6667, 0.4111], ["Ga", 0.8333, 1.0, 0.4111], ["Ga", 0.6667, 0.1667, 0.4111], ["Ga", 0.8333, 0.5, 0.4111], ["Ga", 0.0, 0.8333, 0.4111], ["Ga", 1.0, 0.3333, 0.4111], ["N", 0.0, 0.5, 0.3981], ["N", 0.1667, 0.8333, 0.3981], ["N", 0.0, 0.0, 0.3981], ["N", 0.1667, 0.3333, 0.3981], ["N", 0.3333, 0.6667, 0.3981], ["N", 0.3333, 0.1667, 0.3981], ["N", 0.5, 0.5, 0.3981], ["N", 0.6667, 0.8333, 0.3981], ["N", 0.5, 0.0, 0.3981], ["N", 0.6667, 0.3333, 0.3981], ["N", 0.8333, 0.6667, 0.3981], ["N", 0.8333, 0.1667, 0.3981], ["Ga", 0.0, 0.5, 0.3584], ["Ga", 0.1667, 0.8333, 0.3584], ["Ga", 0.0, 0.0, 0.3584], ["Ga", 0.1667, 0.3333, 0.3584], ["Ga", 0.3333, 0.6667, 0.3584], ["Ga", 0.3333, 0.1667, 0.3584], ["Ga", 0.5, 0.5, 0.3584], ["Ga", 0.6667, 0.8333, 0.3584], ["Ga", 0.5, 0.0, 0.3584], ["Ga", 0.6667, 0.3333, 0.3584], ["Ga", 0.8333, 0.6667, 0.3584], ["Ga", 0.8333, 0.1667, 0.3584], ["N", 0.1667, 0.6667, 0.3454], ["N", 0.3333, 1.0, 0.3454], ["N", 0.1667, 0.1667, 0.3454], ["N", 0.3333, 0.5, 0.3454], ["N", 0.5, 0.8333, 0.3454], ["N", 0.5, 0.3333, 0.3454], ["N", 0.6667, 0.6667, 0.3454], ["N", 0.8333, 1.0, 0.3454], ["N", 0.6667, 0.1667, 0.3454], ["N", 0.8333, 0.5, 0.3454], ["N", 0.0, 0.8333, 0.3454], ["N", 1.0, 0.3333, 0.3454], ["H", 0.3333, 1.0, 0.3247], ["H", 0.1667, 0.1667, 0.3247], ["H", 0.3333, 0.5, 0.3247], ["H", 0.5, 0.8333, 0.3247], ["H", 0.6667, 0.6667, 0.3247], ["H", 0.6667, 0.1667, 0.3247], ["H", 0.8333, 0.5, 0.3247], ["H", 0.0, 0.8333, 0.3247], ["H", 1.0, 0.3333, 0.3247], ["Ga", 0.0078, 0.498, 0.0001], ["Ga", 0.1612, 0.8256, 0.01], ["Ga", 0.0041, 0.9856, 0.9985], ["Ga", 0.1672, 0.3233, 0.9979], ["Ga", 0.3417, 0.6811, 0.9999], ["Ga", 0.3435, 0.1499, 0.9991], ["Ga", 0.497, 0.5004, 0.998], ["Ga", 0.678, 0.8408, 0.9992], ["Ga", 0.4941, 0.0148, 0.9993], ["Ga", 0.6713, 0.3447, 0.999], ["Ga", 0.8129, 0.6296, 0.999], ["Ga", 0.8296, 0.1684, 0.9982], ["N", 0.1707, 0.6636, 0.0146], ["N", 0.3262, 0.9888, 0.0172], ["N", 0.1729, 0.1571, 0.0111], ["N", 0.3304, 0.5025, 0.0111], ["N", 0.5116, 0.8482, 0.0117], ["N", 0.4961, 0.3324, 0.0125], ["N", 0.6655, 0.6659, 0.0119], ["N", 0.8446, 0.0059, 0.0119], ["N", 0.6677, 0.1734, 0.0125], ["N", 0.844, 0.493, 0.0158], ["N", 0.9863, 0.8131, 0.0127], ["N", 0.0031, 0.3284, 0.0119], ["Ga", 0.1668, 0.6633, 0.0541], ["Ga", 0.3349, 0.0013, 0.0553], ["Ga", 0.1682, 0.1655, 0.0514], ["Ga", 0.3326, 0.4995, 0.0515], ["Ga", 0.5024, 0.8364, 0.0518], ["Ga", 0.4995, 0.3333, 0.052], ["Ga", 0.6661, 0.6664, 0.052], ["Ga", 0.8351, 0.0019, 0.0517], ["Ga", 0.6677, 0.1685, 0.052], ["Ga", 0.8346, 0.4992, 0.0537], ["Ga", 0.995, 0.8307, 0.0532], ["Ga", 0.0001, 0.332, 0.0517], ["N", 0.0, 0.5, 0.0657], ["N", 0.1667, 0.8333, 0.0657], ["N", 0.0, 0.0, 0.0657], ["N", 0.1667, 0.3333, 0.0657], ["N", 0.3333, 0.6667, 0.0657], ["N", 0.3333, 0.1667, 0.0657], ["N", 0.5, 0.5, 0.0657], ["N", 0.6667, 0.8333, 0.0657], ["N", 0.5, 0.0, 0.0657], ["N", 0.6667, 0.3333, 0.0657], ["N", 0.8333, 0.6667, 0.0657], ["N", 0.8333, 0.1667, 0.0657], ["Ga", 0.0, 0.5, 0.1054], ["Ga", 0.1667, 0.8333, 0.1054], ["Ga", 0.0, 0.0, 0.1054], ["Ga", 0.1667, 0.3333, 0.1054], ["Ga", 0.3333, 0.6667, 0.1054], ["Ga", 0.3333, 0.1667, 0.1054], ["Ga", 0.5, 0.5, 0.1054], ["Ga", 0.6667, 0.8333, 0.1054], ["Ga", 0.5, 0.0, 0.1054], ["Ga", 0.6667, 0.3333, 0.1054], ["Ga", 0.8333, 0.6667, 0.1054], ["Ga", 0.8333, 0.1667, 0.1054], ["N", 0.1667, 0.6667, 0.1183], ["N", 0.3333, 1.0, 0.1183], ["N", 0.1667, 0.1667, 0.1183], ["N", 0.3333, 0.5, 0.1183], ["N", 0.5, 0.8333, 0.1183], ["N", 0.5, 0.3333, 0.1183], ["N", 0.6667, 0.6667, 0.1183], ["N", 0.8333, 1.0, 0.1183], ["N", 0.6667, 0.1667, 0.1183], ["N", 0.8333, 0.5, 0.1183], ["N", 0.0, 0.8333, 0.1183], ["N", 1.0, 0.3333, 0.1183], ["Ga", 0.1667, 0.6667, 0.158], ["Ga", 0.3333, 1.0, 0.158], ["Ga", 0.1667, 0.1667, 0.158], ["Ga", 0.3333, 0.5, 0.158], ["Ga", 0.5, 0.8333, 0.158], ["Ga", 0.5, 0.3333, 0.158], ["Ga", 0.6667, 0.6667, 0.158], ["Ga", 0.8333, 1.0, 0.158], ["Ga", 0.6667, 0.1667, 0.158], ["Ga", 0.8333, 0.5, 0.158], ["Ga", 0.0, 0.8333, 0.158], ["Ga", 1.0, 0.3333, 0.158], ["N", 0.0, 0.5, 0.171], ["N", 0.1667, 0.8333, 0.171], ["N", 0.0, 0.0, 0.171], ["N", 0.1667, 0.3333, 0.171], ["N", 0.3333, 0.6667, 0.171], ["N", 0.3333, 0.1667, 0.171], ["N", 0.5, 0.5, 0.171], ["N", 0.6667, 0.8333, 0.171], ["N", 0.5, 0.0, 0.171], ["N", 0.6667, 0.3333, 0.171], ["N", 0.8333, 0.6667, 0.171], ["N", 0.8333, 0.1667, 0.171], ["Ga", 0.0, 0.5, 0.2107], ["Ga", 0.1667, 0.8333, 0.2107], ["Ga", 0.0, 0.0, 0.2107], ["Ga", 0.1667, 0.3333, 0.2107], ["Ga", 0.3333, 0.6667, 0.2107], ["Ga", 0.3333, 0.1667, 0.2107], ["Ga", 0.5, 0.5, 0.2107], ["Ga", 0.6667, 0.8333, 0.2107], ["Ga", 0.5, 0.0, 0.2107], ["Ga", 0.6667, 0.3333, 0.2107], ["Ga", 0.8333, 0.6667, 0.2107], ["Ga", 0.8333, 0.1667, 0.2107], ["N", 0.1667, 0.6667, 0.2237], ["N", 0.3333, 1.0, 0.2237], ["N", 0.1667, 0.1667, 0.2237], ["N", 0.3333, 0.5, 0.2237], ["N", 0.5, 0.8333, 0.2237], ["N", 0.5, 0.3333, 0.2237], ["N", 0.6667, 0.6667, 0.2237], ["N", 0.8333, 1.0, 0.2237], ["N", 0.6667, 0.1667, 0.2237], ["N", 0.8333, 0.5, 0.2237], ["N", 0.0, 0.8333, 0.2237], ["N", 1.0, 0.3333, 0.2237], ["H", 0.3333, 1.0, 0.2444], ["H", 0.1667, 0.1667, 0.2444], ["H", 0.3333, 0.5, 0.2444], ["H", 0.5, 0.8333, 0.2444], ["H", 0.6667, 0.6667, 0.2444], ["H", 0.6667, 0.1667, 0.2444], ["H", 0.8333, 0.5, 0.2444], ["H", 0.0, 0.8333, 0.2444], ["H", 1.0, 0.3333, 0.2444], ["O", 0.35, 0.129, 0.7761], ["La", 0.7512, 0.4782, 0.8699], ["La", 0.7652, 0.7975, 0.8115], ["O", 0.9692, 0.7422, 0.6727], ["N", 0.7364, 0.4806, 0.7874], ["O", 0.2255, 0.6795, 0.9107], ["La", 0.0831, 0.6176, 0.6913], ["O", 0.696, 0.9245, 0.8366], ["La", 0.4694, 0.3008, 0.9442], ["O", 0.6046, 0.9984, 0.8949], ["O", 0.3884, 0.4425, 0.7368], ["N", 0.8994, 0.356, 0.6707], ["N", 0.4703, 0.0631, 0.7048], ["La", 0.7897, 0.9696, 0.6343], ["O", 0.2354, 0.3892, 0.7896], ["O", 0.5404, 0.9341, 0.6489], ["O", 0.6887, 0.2647, 0.8497], ["La", 0.3065, 0.1397, 0.6904], ["N", 0.1029, 0.0823, 0.7188], ["O", 0.0604, 0.2945, 0.8501], ["O", 0.3453, 0.7378, 0.9643], ["O", 0.3638, 0.6424, 0.845], ["O", 0.8084, 0.1722, 0.9605], ["La", 0.9903, 0.8157, 0.877], ["La", 0.5495, 0.9171, 0.9405], ["N", 0.0075, 0.0044, 0.6138], ["O", 0.3392, 0.693, 0.711], ["N", 0.5909, 0.3224, 0.9066], ["O", 0.1669, 0.6462, 0.6479], ["O", 0.773, 0.211, 0.7849], ["La", 0.935, 0.3967, 0.6262], ["O", 0.7762, 0.7784, 0.8944], ["La", 0.8333, 0.3985, 0.935], ["La", 0.2951, 0.5333, 0.9376], ["La", 0.475, 0.1121, 0.8762], ["O", 0.4776, 0.5093, 0.9605], ["O", 0.8015, 0.9742, 0.6862], ["La", 0.0747, 0.8268, 0.6322], ["O", 0.6275, 0.8051, 0.6059], ["La", 0.2386, 0.0133, 0.8176], ["La", 0.6028, 0.2491, 0.8048], ["O", 0.9097, 0.3564, 0.894], ["O", 0.3779, 0.2553, 0.8395], ["O", 0.0984, 0.4303, 0.7262], ["La", 0.8234, 0.1501, 0.8703], ["La", 0.6784, 0.289, 0.6937], ["La", 0.2169, 0.2277, 0.6253], ["La", 0.3188, 0.9268, 0.748], ["O", 0.4591, 0.4777, 0.6074], ["La", 0.6334, 0.5586, 0.7542], ["O", 0.2221, 0.0129, 0.8795], ["O", 0.7773, 0.8006, 0.7517], ["O", 0.1401, 0.3775, 0.6062], ["La", 0.8714, 0.4012, 0.7516], ["O", 0.7478, 0.4749, 0.7239], ["N", 0.444, 0.0978, 0.9684], ["N", 0.9846, 0.6116, 0.8527], ["O", 0.5217, 0.7174, 0.9206], ["La", 0.1221, 0.749, 0.9414], ["O", 0.0554, 0.499, 0.7827], ["O", 0.3504, 0.1467, 0.6027], ["O", 0.1572, 0.2993, 0.9604], ["O", 0.1, 0.772, 0.7272], ["O", 0.4433, 0.0216, 0.8322], ["La", 0.7203, 0.6816, 0.9368], ["O", 0.013, 0.9477, 0.9619], ["La", 0.753, 0.0155, 0.7576], ["O", 0.7096, 0.8676, 0.9618], ["O", 0.508, 0.8972, 0.7642], ["La", 0.5758, 0.7609, 0.875], ["La", 0.9601, 0.1002, 0.9414], ["O", 0.5122, 0.6477, 0.6635], ["La", 0.2708, 0.5717, 0.7577], ["N", 0.9207, 0.6443, 0.9179], ["La", 0.9379, 0.8472, 0.7129], ["La", 0.0044, 0.2895, 0.805], ["La", 0.4382, 0.8312, 0.8111], ["La", 0.3992, 0.7076, 0.6293], ["O", 0.9768, 0.0956, 0.8955], ["N", 0.2351, 0.8226, 0.7938], ["O", 0.8603, 0.6595, 0.609], ["La", 0.9958, 0.652, 0.8063], ["O", 0.529, 0.6508, 0.7915], ["O", 0.5183, 0.3133, 0.6641], ["O", 0.9751, 0.1035, 0.7807], ["O", 0.7914, 0.1859, 0.7261], ["La", 0.9809, 0.2125, 0.6965], ["La", 0.198, 0.2229, 0.8747], ["La", 0.2053, 0.2098, 0.7579], ["O", 0.2021, 0.2929, 0.6707], ["O", 0.6462, 0.6221, 0.8449], ["La", 0.6416, 0.518, 0.6337], ["O", 0.0347, 0.5298, 0.9631], ["N", 0.3307, 0.8337, 0.594], ["La", 0.496, 0.1225, 0.6315], ["N", 0.7133, 0.4794, 0.9686], ["O", 0.9909, 0.8616, 0.8275], ["O", 0.8214, 0.1603, 0.609], ["La", 0.3542, 0.5008, 0.6928], ["La", 0.5478, 0.904, 0.6944], ["La", 0.1313, 0.5352, 0.873], ["O", 0.2759, 0.4213, 0.8971], ["O", 0.2523, 0.0341, 0.6514], ["N", 0.6783, 0.3406, 0.6125], ["La", 0.4195, 0.4821, 0.824]]}, "definitions": "The barrier for holes is the channel's valence edge less the insulator's, and that for electrons is the insulator's conduction edge less the channel's. By our own rule, the glass's valence edge passes over one filled level for every 20 anions, which in oxides usually puts it 0.2 to 0.7 eV under the highest, and with nitrogen can put it further. Its conduction edge passes over up to as many empty levels that are spread over fewer than ten atoms.", "run_times": ["r²SCAN and HSE06 on the channel's crystal (4 atoms): 11 s on 16 vCPUs (Intel Xeon).", "melt, quench and vibrations of the glass with PET-MAD, 6 runs (92 atoms): 1,346 to 2,414 s each on 4 vCPUs (AMD EPYC).", "r²SCAN relaxation of the glass in the DFT code, 6 runs (92 atoms): 142 to 926 s each on 16 vCPUs (AMD EPYC, Intel Xeon).", "levels of the glass in the DFT code, once with HSE06 and twice with dielectric-dependent PBE0, 6 runs (92 atoms): 283 to 610 s each on 16 vCPUs (AMD EPYC, Intel Xeon).", "melt and quench of the insulator on the channel with PET-MAD, 10 runs (273 atoms): 630 to 2,252 s each on 16 vCPUs (AMD EPYC, Intel Xeon).", "r²SCAN relaxation of the stack in the DFT code, 10 runs (363 atoms): 687 to 2,094 s each on 16 vCPUs (AMD EPYC, Intel Xeon)."]}